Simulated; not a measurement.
{"formula": "TiC", "space_group": "Fm-3m", "property": "surface energy and work function", "of": {"face": "(1 0 0)", "termination": "TiC, with TiC at 2.16 Å beneath it as cut"}, "method": {"name": "r²SCAN on a slab", "program": "dft", "known_error": "In our r²SCAN tests, work functions were 0.2 eV too low on average and up to 0.7 (37 faces of 16 crystals), and five elements' mean surface energies within 21% of measurement; compounds' are untested."}, "notes": ["The surface stress is rough: in our test on one face of a metal, it went from 0.8 to 1.9 N/m with the mesh and the thickness.", "The cut breaks 42.7 Ti–Ti (3.06 Å) and 21.4 Ti–C (2.16 Å) bonds per nm², for the two new faces together.", "The slab is bare and stoichiometric. A learned potential (PET-OMat) chose its cut and starting positions, from which r²SCAN relaxed it. A reconstruction may have been missed, and no other thickness was tried."], "values": {"surface_energy_J_per_m2": 1.78, "work_function_eV": 4.6, "tensile_surface_stress_averaged_over_directions_N_per_m": 3.8, "outer_atoms_move_out_from_slab_middle_A": {"Ti": -0.08, "C": 0.02}}, "measured": ["Measured on TiC (Fm-3m): mean surface energy 1.19 J/m² (face).", "Measured on TiC (Fm-3m): mean surface energy 1.19 J/m² (polycrystal).", "Measured: work function 3.8 eV ((100) face)."], "structure": {"cell": {"a": 4.328}, "sites": [["Ti", "4a", 0, 0, 0], ["C", "4b", 0.5, 0.5, 0.5]], "relaxed_in": "r²SCAN", "starting_structure": "a measured one from the Crystallography Open Database", "slab": {"atoms": 14, "thickness_A": 15.1, "surface_cell": {"a": 3.06, "b": 3.06, "gamma": 90.0}}}, "ground_state": {"method": "r²SCAN", "program": "dft", "energy_above_hull_meV_per_atom": 0, "magnetic_order": "none"}, "run_times": {"this_property": ["The learned potential PET-OMat, first guess at the structure, which DFT may not use (2 atoms): 8 s on 4 vCPUs (AMD EPYC).", "The learned potential PET-OMat, screening and relaxations of candidate slabs, 3 runs (at most 112 atoms): from 22 s (1 face) to 38 s (7 faces) on 16 vCPUs (AMD EPYC), summing to 83 s.", "r²SCAN relaxation in a fixed cell, 5 runs (cell with vacuum): from 9 s (14 atoms, 144 k-points, 4 steps) to 85 s (40 atoms, 54 k-points, 5 steps) on 16 vCPUs, summing to 4.4 min.", "r²SCAN single point, 5 runs: from 15 s (2 atoms, 9,720 k-points) to 29 s (4 atoms, 5,148 k-points) on 4 vCPUs (AMD EPYC), summing to 1.8 min.", "r²SCAN single point, 4 runs (cell with vacuum): from 11 s (20 atoms, 234 k-points) to 50 s (40 atoms, 117 k-points) on 16 vCPUs, summing to 2.1 min.", "Together these used 2.2 vCPU-hours.", "These runs were for 5 cuts of its faces together."]}}